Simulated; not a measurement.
{"series": "Ions by the loss of OEt from M(OEt), in the gas", "what_changes": "the central atom, M", "about": "These values are gathered from the members' own records, and the series may have further members that aren't given here. A pair of members is compared in the methods that have both. The methods disagree on it if two put it in opposite orders, each by more than any stated margin, and it's otherwise too close to tell if one is within that margin. Signs are counted likewise. A percentage is null where the mean size is within the margin. Agreement between methods doesn't show that they're right.", "quantities": [{"quantity": "the threshold at 0 K of dissociative attachment, with the electron on what is lost, in eV", "methods_and_checks": ["A threshold is the least energy that an electron has to bring for the parts at rest, with no barrier or resonance calculated, and a negative one means that the step gives out energy. Single points in PySCF, in a triple-zeta basis with diffuse functions (quadruple zeta for CCSD(T)), on ωB97X-D3(BJ) structures, with a shared spin–orbit shift and, unless the value is vertical, zero-point energy. A member may never have been made. Each ion has the lowest form that any start reached. Other isomers weren't searched for, and may lie lower. Thresholds of attachment aren't checked against measurements."], "members": [{"member": "e⁻ + Mg(OEt) → Mg + OEt⁻", "ωB97M-V": 0.65, "PBE0-D3(BJ)": 0.91, "r²SCAN-D4": 1.06, "B2GP-PLYP-D3(BJ)": 0.94, "CCSD(T)": 0.91}, {"member": "e⁻ + Ti(OEt) → Ti + OEt⁻", "note": "The methods disagree on the spin of Ti(OEt): the doublet is lower in ωB97M-V, by up to 0.07 eV. The relaxed Ti(OEt) is taken as the quartet in every method. The methods disagree on the spin of Ti: the quintet is lower in r²SCAN-D4, by up to 0.37 eV. The relaxed Ti is taken as the triplet in every method.", "ωB97M-V": 2.22, "PBE0-D3(BJ)": 2.64, "r²SCAN-D4": 3.01, "B2GP-PLYP-D3(BJ)": 2.23, "CCSD(T)": 2.24}, {"member": "e⁻ + Zr(OEt) → Zr + OEt⁻", "note": "In the reference determinant of B2GP-PLYP-D3(BJ), Zr(OEt) is a mixture of spins (⟨S²⟩ is 0.95, against 0.75 for a pure doublet), which makes B2GP-PLYP-D3(BJ) less sure. One determinant may give only part of the spin–orbit lowering of the free Zr, so thresholds that produce it may be too high.", "ωB97M-V": 3.17, "PBE0-D3(BJ)": 3.24, "r²SCAN-D4": 3.18, "B2GP-PLYP-D3(BJ)": 3.23, "CCSD(T)": 3.3}, {"member": "e⁻ + Hf(OEt) → Hf + OEt⁻", "note": "One determinant may give only part of the spin–orbit lowering of the free Hf, so thresholds that produce it may be too high.", "ωB97M-V": 3.58, "PBE0-D3(BJ)": 3.6, "r²SCAN-D4": 3.61, "B2GP-PLYP-D3(BJ)": 3.7, "CCSD(T)": 3.68}, {"member": "e⁻ + Nb(OEt) → Nb + OEt⁻", "ωB97M-V": 2.57, "PBE0-D3(BJ)": 2.55, "r²SCAN-D4": 2.56, "B2GP-PLYP-D3(BJ)": 2.72, "CCSD(T)": 2.67}, {"member": "e⁻ + Ta(OEt) → Ta + OEt⁻", "note": "The spin–orbit shift, which is only rough for a transition metal's ions, is 0.31 eV for this value. In the reference determinant of CCSD(T), Ta(OEt) is a mixture of spins (⟨S²⟩ is 2.18, against 2.00 for a pure triplet), which makes CCSD(T) and B2GP-PLYP-D3(BJ) less sure. Its own record has more doubts.", "ωB97M-V": 2.67, "PBE0-D3(BJ)": 2.8, "r²SCAN-D4": 2.79, "B2GP-PLYP-D3(BJ)": 2.77, "CCSD(T)": 2.8}, {"member": "e⁻ + Mo(OEt) → Mo + OEt⁻", "ωB97M-V": 1.44, "PBE0-D3(BJ)": 1.4, "r²SCAN-D4": 1.41, "B2GP-PLYP-D3(BJ)": 1.54, "CCSD(T)": 1.41}, {"member": "e⁻ + Cu(OEt) → Cu + OEt⁻", "ωB97M-V": 0.94, "PBE0-D3(BJ)": 0.8, "r²SCAN-D4": 0.99, "B2GP-PLYP-D3(BJ)": 0.93, "CCSD(T)": 1.07}, {"member": "e⁻ + Zn(OEt) → Zn + OEt⁻", "ωB97M-V": -0.48, "PBE0-D3(BJ)": -0.38, "r²SCAN-D4": -0.27, "B2GP-PLYP-D3(BJ)": -0.4, "CCSD(T)": -0.36}, {"member": "e⁻ + B(OEt) → B + OEt⁻", "ωB97M-V": 4.74, "PBE0-D3(BJ)": 4.63, "r²SCAN-D4": 4.53, "B2GP-PLYP-D3(BJ)": 4.6, "CCSD(T)": 4.54}, {"member": "e⁻ + Al(OEt) → Al + OEt⁻", "ωB97M-V": 3.49, "PBE0-D3(BJ)": 3.3, "r²SCAN-D4": 3.28, "B2GP-PLYP-D3(BJ)": 3.43, "CCSD(T)": 3.42}, {"member": "e⁻ + Ga(OEt) → Ga + OEt⁻", "ωB97M-V": 2.44, "PBE0-D3(BJ)": 2.41, "r²SCAN-D4": 2.42, "B2GP-PLYP-D3(BJ)": 2.54, "CCSD(T)": 2.48}, {"member": "e⁻ + In(OEt) → In + OEt⁻", "ωB97M-V": 1.78, "PBE0-D3(BJ)": 1.75, "r²SCAN-D4": 1.76, "B2GP-PLYP-D3(BJ)": 1.87, "CCSD(T)": 1.81}, {"member": "e⁻ + Si(OEt) → Si + OEt⁻", "ωB97M-V": 2.98, "PBE0-D3(BJ)": 2.91, "r²SCAN-D4": 2.86, "B2GP-PLYP-D3(BJ)": 2.94, "CCSD(T)": 2.89}, {"member": "e⁻ + Ge(OEt) → Ge + OEt⁻", "note": "One determinant may give only part of the spin–orbit lowering of the free Ge, so thresholds that produce it may be too high.", "ωB97M-V": 2.06, "PBE0-D3(BJ)": 2.07, "r²SCAN-D4": 2.09, "B2GP-PLYP-D3(BJ)": 2.14, "CCSD(T)": 2.06}, {"member": "e⁻ + Sn(OEt) → Sn + OEt⁻", "note": "One determinant may give only part of the spin–orbit lowering of the free Sn, so thresholds that produce it may be too high.", "ωB97M-V": 1.53, "PBE0-D3(BJ)": 1.53, "r²SCAN-D4": 1.54, "B2GP-PLYP-D3(BJ)": 1.6, "CCSD(T)": 1.53}, {"member": "e⁻ + P(OEt) → P + OEt⁻", "ωB97M-V": 1.76, "PBE0-D3(BJ)": 1.75, "r²SCAN-D4": 1.69, "B2GP-PLYP-D3(BJ)": 1.67, "CCSD(T)": 1.55}, {"member": "e⁻ + As(OEt) → As + OEt⁻", "ωB97M-V": 1.13, "PBE0-D3(BJ)": 1.16, "r²SCAN-D4": 1.15, "B2GP-PLYP-D3(BJ)": 1.14, "CCSD(T)": 1.0}, {"member": "e⁻ + Sb(OEt) → Sb + OEt⁻", "ωB97M-V": 0.9, "PBE0-D3(BJ)": 0.91, "r²SCAN-D4": 0.88, "B2GP-PLYP-D3(BJ)": 0.91, "CCSD(T)": 0.79}, {"member": "e⁻ + Se(OEt) → Se + OEt⁻", "ωB97M-V": 0.79, "PBE0-D3(BJ)": 0.86, "r²SCAN-D4": 0.83, "B2GP-PLYP-D3(BJ)": 0.77, "CCSD(T)": 0.73}], "agreement": {"margin": 0.05, "all methods": {"on_each_member's_sign": {"agree": 20, "disagree": 0}, "on_each_pair's_order": {"agree": 176, "disagree": 10, "too_close_to_tell": 4}}, "PBE0-D3(BJ) against ωB97M-V": {"on_each_member's_sign": {"agree": 20, "disagree": 0}, "on_each_pair's_order": {"agree": 181, "disagree": 4, "too_close_to_tell": 5}, "mean_difference": 0.024, "mean_absolute_difference_as_percent_of_the_mean_size": 4.3, "mean_absolute_difference_in_changes_between_members_as_percent_of_their_mean_size": 10.0}, "r²SCAN-D4 against ωB97M-V": {"on_each_member's_sign": {"agree": 20, "disagree": 0}, "on_each_pair's_order": {"agree": 180, "disagree": 7, "too_close_to_tell": 3}, "mean_difference": 0.0505, "mean_absolute_difference_as_percent_of_the_mean_size": 5.9, "mean_absolute_difference_in_changes_between_members_as_percent_of_their_mean_size": 14.5}, "B2GP-PLYP-D3(BJ) against ωB97M-V": {"on_each_member's_sign": {"agree": 20, "disagree": 0}, "on_each_pair's_order": {"agree": 184, "disagree": 1, "too_close_to_tell": 5}, "mean_difference": 0.0455, "mean_absolute_difference_as_percent_of_the_mean_size": 3.9, "mean_absolute_difference_in_changes_between_members_as_percent_of_their_mean_size": 7.5}, "CCSD(T) against ωB97M-V": {"on_each_member's_sign": {"agree": 20, "disagree": 0}, "on_each_pair's_order": {"agree": 184, "disagree": 3, "too_close_to_tell": 3}, "mean_difference": 0.008, "mean_absolute_difference_as_percent_of_the_mean_size": 4.7, "mean_absolute_difference_in_changes_between_members_as_percent_of_their_mean_size": 10.0}}}, {"quantity": "the threshold at 0 K of dissociative ionisation, in eV", "methods_and_checks": ["A threshold is the least energy that an electron has to bring for the parts at rest, with no barrier or resonance calculated, and a negative one means that the step gives out energy. Single points in PySCF, in a triple-zeta basis with diffuse functions (quadruple zeta for CCSD(T)), on ωB97X-D3(BJ) structures, with a shared spin–orbit shift and, unless the value is vertical, zero-point energy. A member may never have been made. Each ion has the lowest form that any start reached. Other isomers weren't searched for, and may lie lower. The check that follows covers only the members that are marked as within it. On 16 measured thresholds of dissociative ionisation (of halomethanes, three hydrides and three carbonyls), ωB97M-V is off by a mean of 0.25 eV (2.1%), which passes the limit of 3% that was set beforehand, as do its trends."], "members": [{"member": "e⁻ + Mg(OEt) → Mg⁺ + OEt + 2 e⁻", "note": "OEt keeps 1 imaginary mode, of up to 64i cm⁻¹, which pushing the atoms that way didn't remove.", "ωB97M-V": 9.89, "PBE0-D3(BJ)": 9.93, "r²SCAN-D4": 9.93, "B2GP-PLYP-D3(BJ)": 10.08, "CCSD(T)": 10.19}, {"member": "e⁻ + Ti(OEt) → Ti⁺ + OEt + 2 e⁻", "note": "The methods disagree on the spin of Ti(OEt): the doublet is lower in ωB97M-V, by up to 0.07 eV. The relaxed Ti(OEt) is taken as the quartet in every method. ωB97M-V is 0.61 eV from CCSD(T) for this value, so the main value is unsure. Its own record has more doubts.", "ωB97M-V": 10.37, "PBE0-D3(BJ)": 10.51, "r²SCAN-D4": 10.62, "B2GP-PLYP-D3(BJ)": 10.65, "CCSD(T)": 10.98}, {"member": "e⁻ + Zr(OEt) → Zr⁺ + OEt + 2 e⁻", "note": "In the reference determinant of B2GP-PLYP-D3(BJ), Zr(OEt) is a mixture of spins (⟨S²⟩ is 0.95, against 0.75 for a pure doublet), which makes B2GP-PLYP-D3(BJ) less sure. One determinant may give only part of the spin–orbit lowering of the free Zr⁺, so thresholds that produce it may be too high. Its own record has more doubts.", "ωB97M-V": 11.27, "PBE0-D3(BJ)": 11.02, "r²SCAN-D4": 11.04, "B2GP-PLYP-D3(BJ)": 11.35, "CCSD(T)": 11.58}, {"member": "e⁻ + Hf(OEt) → Hf⁺ + OEt + 2 e⁻", "note": "In ωB97M-V, Hf⁺ is a mixture of spins (⟨S²⟩ is 0.91, against 0.75 for a pure doublet), and no energy is corrected for that. One determinant may give only part of the spin–orbit lowering of the free Hf⁺, so thresholds that produce it may be too high. Its own record has more doubts.", "ωB97M-V": 11.59, "PBE0-D3(BJ)": 11.64, "r²SCAN-D4": 11.65, "B2GP-PLYP-D3(BJ)": 11.8, "CCSD(T)": 11.77}, {"member": "e⁻ + Nb(OEt) → Nb⁺ + OEt + 2 e⁻", "note": "ωB97M-V is 0.38 eV from CCSD(T) for this value, so the main value is unsure. One determinant may give only part of the spin–orbit lowering of the free Nb⁺, so thresholds that produce it may be too high. Its own record has more doubts.", "ωB97M-V": 10.7, "PBE0-D3(BJ)": 10.89, "r²SCAN-D4": 11.13, "B2GP-PLYP-D3(BJ)": 10.99, "CCSD(T)": 11.08}, {"member": "e⁻ + Ta(OEt) → Ta⁺ + OEt + 2 e⁻", "note": "In the reference determinant of CCSD(T), Ta(OEt) is a mixture of spins (⟨S²⟩ is 2.18, against 2.00 for a pure triplet), which makes CCSD(T) and B2GP-PLYP-D3(BJ) less sure. One determinant may give only part of the spin–orbit lowering of the free Ta⁺, so thresholds that produce it may be too high. Its own record has more doubts.", "ωB97M-V": 11.92, "PBE0-D3(BJ)": 11.65, "r²SCAN-D4": 11.54, "B2GP-PLYP-D3(BJ)": 11.99, "CCSD(T)": 12.09}, {"member": "e⁻ + Mo(OEt) → Mo⁺ + OEt + 2 e⁻", "note": "OEt keeps 1 imaginary mode, of up to 64i cm⁻¹, which pushing the atoms that way didn't remove.", "ωB97M-V": 9.9, "PBE0-D3(BJ)": 10.05, "r²SCAN-D4": 10.38, "B2GP-PLYP-D3(BJ)": 10.12, "CCSD(T)": 10.15}, {"member": "e⁻ + Cu(OEt) → Cu⁺ + OEt + 2 e⁻", "note": "OEt keeps 1 imaginary mode, of up to 64i cm⁻¹, which pushing the atoms that way didn't remove.", "ωB97M-V": 10.18, "PBE0-D3(BJ)": 10.25, "r²SCAN-D4": 10.76, "B2GP-PLYP-D3(BJ)": 10.37, "CCSD(T)": 10.47}, {"member": "e⁻ + Zn(OEt) → Zn⁺ + OEt + 2 e⁻", "note": "OEt keeps 1 imaginary mode, of up to 64i cm⁻¹, which pushing the atoms that way didn't remove.", "ωB97M-V": 10.49, "PBE0-D3(BJ)": 10.38, "r²SCAN-D4": 10.65, "B2GP-PLYP-D3(BJ)": 10.49, "CCSD(T)": 10.68}, {"member": "e⁻ + B(OEt) → B⁺ + OEt + 2 e⁻", "note": "OEt keeps 1 imaginary mode, of up to 64i cm⁻¹, which pushing the atoms that way didn't remove.", "ωB97M-V": 14.53, "PBE0-D3(BJ)": 14.73, "r²SCAN-D4": 14.79, "B2GP-PLYP-D3(BJ)": 14.67, "CCSD(T)": 14.43}, {"member": "e⁻ + Al(OEt) → Al⁺ + OEt + 2 e⁻", "note": "OEt keeps 1 imaginary mode, of up to 64i cm⁻¹, which pushing the atoms that way didn't remove.", "ωB97M-V": 10.7, "PBE0-D3(BJ)": 10.85, "r²SCAN-D4": 10.93, "B2GP-PLYP-D3(BJ)": 10.92, "CCSD(T)": 11.04}, {"member": "e⁻ + Ga(OEt) → Ga⁺ + OEt + 2 e⁻", "note": "OEt keeps 1 imaginary mode, of up to 64i cm⁻¹, which pushing the atoms that way didn't remove.", "ωB97M-V": 9.9, "PBE0-D3(BJ)": 9.91, "r²SCAN-D4": 10.08, "B2GP-PLYP-D3(BJ)": 10.09, "CCSD(T)": 10.11}, {"member": "e⁻ + In(OEt) → In⁺ + OEt + 2 e⁻", "note": "OEt keeps 1 imaginary mode, of up to 64i cm⁻¹, which pushing the atoms that way didn't remove.", "ωB97M-V": 9.09, "PBE0-D3(BJ)": 9.03, "r²SCAN-D4": 9.17, "B2GP-PLYP-D3(BJ)": 9.21, "CCSD(T)": 9.22}, {"member": "e⁻ + Si(OEt) → Si⁺ + OEt + 2 e⁻", "note": "OEt keeps 1 imaginary mode, of up to 64i cm⁻¹, which pushing the atoms that way didn't remove.", "ωB97M-V": 12.42, "PBE0-D3(BJ)": 12.56, "r²SCAN-D4": 12.65, "B2GP-PLYP-D3(BJ)": 12.55, "CCSD(T)": 12.66}, {"member": "e⁻ + Ge(OEt) → Ge⁺ + OEt + 2 e⁻", "note": "OEt keeps 1 imaginary mode, of up to 64i cm⁻¹, which pushing the atoms that way didn't remove.", "ωB97M-V": 11.26, "PBE0-D3(BJ)": 11.36, "r²SCAN-D4": 11.54, "B2GP-PLYP-D3(BJ)": 11.47, "CCSD(T)": 11.51}, {"member": "e⁻ + Sn(OEt) → Sn⁺ + OEt + 2 e⁻", "note": "OEt keeps 1 imaginary mode, of up to 64i cm⁻¹, which pushing the atoms that way didn't remove.", "ωB97M-V": 10.11, "PBE0-D3(BJ)": 10.14, "r²SCAN-D4": 10.29, "B2GP-PLYP-D3(BJ)": 10.27, "CCSD(T)": 10.32}, {"member": "e⁻ + P(OEt) → P⁺ + OEt + 2 e⁻", "note": "OEt keeps 1 imaginary mode, of up to 64i cm⁻¹, which pushing the atoms that way didn't remove.", "ωB97M-V": 13.56, "PBE0-D3(BJ)": 13.73, "r²SCAN-D4": 13.8, "B2GP-PLYP-D3(BJ)": 13.63, "CCSD(T)": 13.69}, {"member": "e⁻ + As(OEt) → As⁺ + OEt + 2 e⁻", "note": "One determinant may give only part of the spin–orbit lowering of the free As⁺, so thresholds that produce it may be too high. OEt keeps 1 imaginary mode, of up to 64i cm⁻¹, which pushing the atoms that way didn't remove.", "ωB97M-V": 12.29, "PBE0-D3(BJ)": 12.44, "r²SCAN-D4": 12.61, "B2GP-PLYP-D3(BJ)": 12.42, "CCSD(T)": 12.45}, {"member": "e⁻ + Sb(OEt) → Sb⁺ + OEt + 2 e⁻", "note": "One determinant may give only part of the spin–orbit lowering of the free Sb⁺, so thresholds that produce it may be too high. OEt keeps 1 imaginary mode, of up to 64i cm⁻¹, which pushing the atoms that way didn't remove.", "ωB97M-V": 11.03, "PBE0-D3(BJ)": 11.11, "r²SCAN-D4": 11.25, "B2GP-PLYP-D3(BJ)": 11.13, "CCSD(T)": 11.16}, {"member": "e⁻ + Se(OEt) → Se⁺ + OEt + 2 e⁻", "note": "OEt keeps 1 imaginary mode, of up to 64i cm⁻¹, which pushing the atoms that way didn't remove.", "ωB97M-V": 12.04, "PBE0-D3(BJ)": 12.04, "r²SCAN-D4": 12.11, "B2GP-PLYP-D3(BJ)": 12.01, "CCSD(T)": 11.98}], "agreement": {"margin": 0.05, "all methods": {"on_each_member's_sign": {"agree": 20, "disagree": 0}, "on_each_pair's_order": {"agree": 175, "disagree": 10, "too_close_to_tell": 5}}, "PBE0-D3(BJ) against ωB97M-V": {"on_each_member's_sign": {"agree": 20, "disagree": 0}, "on_each_pair's_order": {"agree": 182, "disagree": 2, "too_close_to_tell": 6}, "mean_difference": 0.049, "mean_absolute_difference_as_percent_of_the_mean_size": 1.1, "mean_absolute_difference_in_changes_between_members_as_percent_of_their_mean_size": 9.7}, "r²SCAN-D4 against ωB97M-V": {"on_each_member's_sign": {"agree": 20, "disagree": 0}, "on_each_pair's_order": {"agree": 176, "disagree": 6, "too_close_to_tell": 8}, "mean_difference": 0.184, "mean_absolute_difference_as_percent_of_the_mean_size": 2.2, "mean_absolute_difference_in_changes_between_members_as_percent_of_their_mean_size": 15.6}, "B2GP-PLYP-D3(BJ) against ωB97M-V": {"on_each_member's_sign": {"agree": 20, "disagree": 0}, "on_each_pair's_order": {"agree": 183, "disagree": 1, "too_close_to_tell": 6}, "mean_difference": 0.149, "mean_absolute_difference_as_percent_of_the_mean_size": 1.4, "mean_absolute_difference_in_changes_between_members_as_percent_of_their_mean_size": 6.5}, "CCSD(T) against ωB97M-V": {"on_each_member's_sign": {"agree": 20, "disagree": 0}, "on_each_pair's_order": {"agree": 183, "disagree": 2, "too_close_to_tell": 5}, "mean_difference": 0.216, "mean_absolute_difference_as_percent_of_the_mean_size": 2.1, "mean_absolute_difference_in_changes_between_members_as_percent_of_their_mean_size": 10.7}}}, {"quantity": "the threshold at 0 K of dissociative attachment, with the electron on what remains, in eV", "methods_and_checks": ["A threshold is the least energy that an electron has to bring for the parts at rest, with no barrier or resonance calculated, and a negative one means that the step gives out energy. Single points in PySCF, in a triple-zeta basis with diffuse functions (quadruple zeta for CCSD(T)), on ωB97X-D3(BJ) structures, with a shared spin–orbit shift and, unless the value is vertical, zero-point energy. A member may never have been made. Each ion has the lowest form that any start reached. Other isomers weren't searched for, and may lie lower. Thresholds of attachment aren't checked against measurements."], "members": [{"member": "e⁻ + Ti(OEt) → Ti⁻ + OEt", "note": "The methods disagree on the spin of Ti(OEt): the doublet is lower in ωB97M-V, by up to 0.07 eV. The relaxed Ti(OEt) is taken as the quartet in every method. OEt keeps 1 imaginary mode, of up to 64i cm⁻¹, which pushing the atoms that way didn't remove.", "ωB97M-V": 3.71, "PBE0-D3(BJ)": 3.71, "r²SCAN-D4": 3.68, "B2GP-PLYP-D3(BJ)": 3.95, "CCSD(T)": 3.99}, {"member": "e⁻ + Zr(OEt) → Zr⁻ + OEt", "note": "In the reference determinant of B2GP-PLYP-D3(BJ), Zr(OEt) is a mixture of spins (⟨S²⟩ is 0.95, against 0.75 for a pure doublet), which makes B2GP-PLYP-D3(BJ) less sure. One determinant may give only part of the spin–orbit lowering of the free Zr⁻, so thresholds that produce it may be too high. Its own record has more doubts.", "ωB97M-V": 4.42, "PBE0-D3(BJ)": 4.09, "r²SCAN-D4": 4.01, "B2GP-PLYP-D3(BJ)": 4.64, "CCSD(T)": 4.64}, {"member": "e⁻ + Nb(OEt) → Nb⁻ + OEt", "note": "One determinant may give only part of the spin–orbit lowering of the free Nb⁻, so thresholds that produce it may be too high. OEt keeps 1 imaginary mode, of up to 64i cm⁻¹, which pushing the atoms that way didn't remove.", "ωB97M-V": 3.41, "PBE0-D3(BJ)": 3.52, "r²SCAN-D4": 3.59, "B2GP-PLYP-D3(BJ)": 3.65, "CCSD(T)": 3.47}, {"member": "e⁻ + Ta(OEt) → Ta⁻ + OEt", "note": "In the reference determinant of CCSD(T), Ta(OEt) is a mixture of spins (⟨S²⟩ is 2.18, against 2.00 for a pure triplet), which makes CCSD(T) and B2GP-PLYP-D3(BJ) less sure. One determinant may give only part of the spin–orbit lowering of the free Ta⁻, so thresholds that produce it may be too high. Its own record has more doubts.", "ωB97M-V": 4.43, "PBE0-D3(BJ)": 4.12, "r²SCAN-D4": 4.06, "B2GP-PLYP-D3(BJ)": 4.59, "CCSD(T)": 4.47}, {"member": "e⁻ + Mo(OEt) → Mo⁻ + OEt", "note": "OEt keeps 1 imaginary mode, of up to 64i cm⁻¹, which pushing the atoms that way didn't remove.", "ωB97M-V": 2.37, "PBE0-D3(BJ)": 2.51, "r²SCAN-D4": 2.58, "B2GP-PLYP-D3(BJ)": 2.58, "CCSD(T)": 2.36}, {"member": "e⁻ + Cu(OEt) → Cu⁻ + OEt", "note": "OEt keeps 1 imaginary mode, of up to 64i cm⁻¹, which pushing the atoms that way didn't remove.", "ωB97M-V": 1.39, "PBE0-D3(BJ)": 1.17, "r²SCAN-D4": 1.24, "B2GP-PLYP-D3(BJ)": 1.47, "CCSD(T)": 1.5}, {"member": "e⁻ + B(OEt) → B⁻ + OEt", "note": "OEt keeps 1 imaginary mode, of up to 64i cm⁻¹, which pushing the atoms that way didn't remove.", "ωB97M-V": 5.96, "PBE0-D3(BJ)": 5.62, "r²SCAN-D4": 5.45, "B2GP-PLYP-D3(BJ)": 5.99, "CCSD(T)": 5.94}, {"member": "e⁻ + Al(OEt) → Al⁻ + OEt", "note": "OEt keeps 1 imaginary mode, of up to 64i cm⁻¹, which pushing the atoms that way didn't remove.", "ωB97M-V": 4.72, "PBE0-D3(BJ)": 4.26, "r²SCAN-D4": 4.19, "B2GP-PLYP-D3(BJ)": 4.73, "CCSD(T)": 4.64}, {"member": "e⁻ + Ga(OEt) → Ga⁻ + OEt", "note": "One determinant may give only part of the spin–orbit lowering of the free Ga⁻, so thresholds that produce it may be too high. OEt keeps 1 imaginary mode, of up to 64i cm⁻¹, which pushing the atoms that way didn't remove.", "ωB97M-V": 3.81, "PBE0-D3(BJ)": 3.54, "r²SCAN-D4": 3.5, "B2GP-PLYP-D3(BJ)": 3.97, "CCSD(T)": 3.88}, {"member": "e⁻ + In(OEt) → In⁻ + OEt", "note": "One determinant may give only part of the spin–orbit lowering of the free In⁻, so thresholds that produce it may be too high. OEt keeps 1 imaginary mode, of up to 64i cm⁻¹, which pushing the atoms that way didn't remove.", "ωB97M-V": 3.09, "PBE0-D3(BJ)": 2.84, "r²SCAN-D4": 2.81, "B2GP-PLYP-D3(BJ)": 3.25, "CCSD(T)": 3.17}, {"member": "e⁻ + Si(OEt) → Si⁻ + OEt", "note": "OEt keeps 1 imaginary mode, of up to 64i cm⁻¹, which pushing the atoms that way didn't remove.", "ωB97M-V": 3.25, "PBE0-D3(BJ)": 2.92, "r²SCAN-D4": 2.83, "B2GP-PLYP-D3(BJ)": 3.3, "CCSD(T)": 3.14}, {"member": "e⁻ + Ge(OEt) → Ge⁻ + OEt", "note": "OEt keeps 1 imaginary mode, of up to 64i cm⁻¹, which pushing the atoms that way didn't remove.", "ωB97M-V": 2.45, "PBE0-D3(BJ)": 2.22, "r²SCAN-D4": 2.15, "B2GP-PLYP-D3(BJ)": 2.59, "CCSD(T)": 2.44}, {"member": "e⁻ + Sn(OEt) → Sn⁻ + OEt", "note": "OEt keeps 1 imaginary mode, of up to 64i cm⁻¹, which pushing the atoms that way didn't remove.", "ωB97M-V": 1.96, "PBE0-D3(BJ)": 1.74, "r²SCAN-D4": 1.68, "B2GP-PLYP-D3(BJ)": 2.09, "CCSD(T)": 1.95}, {"member": "e⁻ + P(OEt) → P⁻ + OEt", "note": "OEt keeps 1 imaginary mode, of up to 64i cm⁻¹, which pushing the atoms that way didn't remove.", "ωB97M-V": 2.52, "PBE0-D3(BJ)": 2.45, "r²SCAN-D4": 2.42, "B2GP-PLYP-D3(BJ)": 2.62, "CCSD(T)": 2.53}, {"member": "e⁻ + As(OEt) → As⁻ + OEt", "note": "OEt keeps 1 imaginary mode, of up to 64i cm⁻¹, which pushing the atoms that way didn't remove.", "ωB97M-V": 1.88, "PBE0-D3(BJ)": 1.83, "r²SCAN-D4": 1.79, "B2GP-PLYP-D3(BJ)": 2.03, "CCSD(T)": 1.94}, {"member": "e⁻ + Sb(OEt) → Sb⁻ + OEt", "note": "OEt keeps 1 imaginary mode, of up to 64i cm⁻¹, which pushing the atoms that way didn't remove.", "ωB97M-V": 1.38, "PBE0-D3(BJ)": 1.32, "r²SCAN-D4": 1.3, "B2GP-PLYP-D3(BJ)": 1.55, "CCSD(T)": 1.47}, {"member": "e⁻ + Se(OEt) → Se⁻ + OEt", "note": "OEt keeps 1 imaginary mode, of up to 64i cm⁻¹, which pushing the atoms that way didn't remove.", "ωB97M-V": 0.35, "PBE0-D3(BJ)": 0.32, "r²SCAN-D4": 0.27, "B2GP-PLYP-D3(BJ)": 0.45, "CCSD(T)": 0.43}], "agreement": {"margin": 0.05, "all methods": {"on_each_member's_sign": {"agree": 17, "disagree": 0}, "on_each_pair's_order": {"agree": 126, "disagree": 5, "too_close_to_tell": 5}}, "PBE0-D3(BJ) against ωB97M-V": {"on_each_member's_sign": {"agree": 17, "disagree": 0}, "on_each_pair's_order": {"agree": 129, "disagree": 4, "too_close_to_tell": 3}, "mean_difference": -0.172, "mean_absolute_difference_as_percent_of_the_mean_size": 6.7, "mean_absolute_difference_in_changes_between_members_as_percent_of_their_mean_size": 11.9}, "r²SCAN-D4 against ωB97M-V": {"on_each_member's_sign": {"agree": 17, "disagree": 0}, "on_each_pair's_order": {"agree": 128, "disagree": 5, "too_close_to_tell": 3}, "mean_difference": -0.209, "mean_absolute_difference_as_percent_of_the_mean_size": 8.5, "mean_absolute_difference_in_changes_between_members_as_percent_of_their_mean_size": 15.1}, "B2GP-PLYP-D3(BJ) against ωB97M-V": {"on_each_member's_sign": {"agree": 17, "disagree": 0}, "on_each_pair's_order": {"agree": 129, "disagree": 0, "too_close_to_tell": 7}, "mean_difference": 0.138, "mean_absolute_difference_as_percent_of_the_mean_size": 4.6, "mean_absolute_difference_in_changes_between_members_as_percent_of_their_mean_size": 4.9}, "CCSD(T) against ωB97M-V": {"on_each_member's_sign": {"agree": 17, "disagree": 0}, "on_each_pair's_order": {"agree": 130, "disagree": 1, "too_close_to_tell": 5}, "mean_difference": 0.0506, "mean_absolute_difference_as_percent_of_the_mean_size": 2.6, "mean_absolute_difference_in_changes_between_members_as_percent_of_their_mean_size": 6.4}}}]}